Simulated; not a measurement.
{"material": "amorphous SiO₂/largely crystalline HfO₂ with an oxide layer of 75% Mg and 25% Ta", "family": "dipole layers between amorphous silica and largely crystalline hafnia", "design": {"dopant": "Mg", "codopant": "Ta", "share": 25}, "added_cations_1e14_per_cm2": {"Mg": 5.44, "Ta": 1.81}, "method": "Learned potentials made this structure. NEP89 quenched the two films, and PET-MAD relaxed them, and then, with every mass set to 25 u, melted the middle of the stack at 5000 K, held it at 3200 K for 4.5 ps, cooled it to 1400 K in 9 ps and then to 100 K, and relaxed it. r²SCAN at 500 eV (PAW, Γ point, dipole correction) then relaxed it for up to 12 steps, towards 0.12 eV/Å. Atoms tagged 0 stayed where the potentials put them, and those tagged 2 moved as one body. The undoped stacks' and crystalline oxides' values were calculated beforehand in the DFT code, with the same PAW files. A threshold shift is the vacuum step of a blank, which is the same stack with a layer of HfO₂, less this stack's.", "check_against_measurements": "This method missed its check: for six elements, differences between mean shifts were 0.32 V off, where 0.25 was allowed and predicting no change gives 0.44. That supports a large change's direction, and not its size. The other quantities are unchecked.", "limits": "There is no silicon channel, gate metal or fixed charge, and the layer was put at the interface by hand. The potentials have no explicit long-range electrostatics. PET-MAD's energies favour large dipoles more than r²SCAN's do, so it probably exaggerates differences between layers. The slab's free faces can set its gap. The melt's height is fixed by an assumed volume for each oxide, which the added thickness mostly repeats.", "note": "This is one small glass. Its step scatters from glass to glass by 0.6 to 1.2 V, depending on the layer, so only the mean of many is a prediction. A state's shares are as the DFT code divides it among the atoms, and another division would give other shares.", "zero_of_the_shifts": "The blank only adds HfO₂ to HfO₂, which should shift nothing, yet its vacuum step lies 0.26 ± 0.05 V from that of the stack with no layer, for an unknown cause. So the zero of these shifts is unsure by about that much, and those from the blank were mostly more negative than the measured ones.", "threshold_shift_of_all_cells_V": {"mean": -0.267, "standard_error": 0.081, "cells": 128, "mean_from_the_stack_with_no_layer": -0.003}, "r2SCAN": {"vacuum_step_hafnia_less_silica_eV": -0.134, "slab_gap_eV": 3.982, "highest_filled_state_shares": {"Si": 0.0, "O": 0.96, "Hf": 0.04, "Mg": 0.0, "Ta": 0.0}, "lowest_empty_state_shares": {"Si": 0.24, "O": 0.66, "Hf": 0.01, "Mg": 0.07, "Ta": 0.01}, "threshold_shift_V": -1.107, "largest_force_left_eV_per_angstrom": 0.081, "dopants": {"Mg": {"effective_coordination_number": 4.32, "oxygen_bond_angstrom": 2.024, "share_of_its_oxygens_on_Si": 0.55, "share_of_its_oxygens_on_Hf": 0.45}, "Ta": {"effective_coordination_number": 4.96, "oxygen_bond_angstrom": 1.943, "share_of_its_oxygens_on_Si": 0.36, "share_of_its_oxygens_on_Hf": 0.45}}, "Si_O_Si_bridges": 42, "oxygens_on_one_Si": 12, "O_O_bonds": 0}, "structure_from_the_learned_potentials": {"cell_angstrom": [10.5, 10.5, 29.0], "elements": "Si Si O O O O Si Si O Si Si Si O O Si O O O O O Si Si Si O Si Si O O Si Si O Si O O O O O Si Si O O O O O O O O O O O Si O Si O O O Si O O O Si O O O O O O O O Si Si O O O O O Hf Hf Hf O O O Hf O O O O O Hf O Hf O Hf O O O O Hf O O Hf O Hf Hf Hf O O Hf Hf O Hf O O O O O Hf O O O O O Hf Hf Hf O Hf O Hf O O O O O O Hf O O O O O Hf O Hf O Mg Ta O O Mg Mg O O O O Mg O O Ta Mg Mg O O", "tags": "1110111010001000001010101001111100010000111001100100101001011110011001011121111112121222212121211222122211121122221211122121211222111122222211211111111111111111111", "positions_angstrom": [[1.861, 0.906, 12.43], [7.954, 1.171, 9.395], [1.779, 5.667, 9.779], [2.651, 1.291, 7.488], [1.573, 0.522, 13.97], [6.68, 8.879, 15.535], [4.127, 7.985, 12.861], [8.625, 1.405, 6.378], [5.189, 9.136, 13.302], [2.862, 2.906, 7.418], [1.826, 6.92, 8.771], [10.411, 3.842, 6.329], [8.242, 5.816, 16.209], [6.499, 3.457, 7.652], [7.624, 4.631, 7.696], [4.256, 3.054, 6.497], [7.015, 5.874, 6.872], [8.949, 10.359, 5.956], [4.234, 2.453, 16.213], [7.37, 8.236, 5.83], [7.741, 1.425, 15.285], [3.783, 0.12, 7.525], [2.078, 4.102, 9.99], [3.461, 9.398, 6.494], [6.568, 9.498, 14.034], [7.291, 8.768, 9.036], [8.755, 1.414, 8.022], [4.671, 3.907, 13.182], [9.118, 7.986, 13.573], [7.603, 3.925, 10.502], [9.308, 1.07, 15.021], [3.175, 3.372, 12.804], [2.096, 7.242, 5.625], [6.136, 8.044, 8.146], [7.091, 1.838, 5.892], [9.934, 4.013, 14.478], [9.135, 4.276, 7.241], [0.604, 6.722, 6.112], [6.324, 7.329, 6.683], [3.176, 3.6, 8.877], [7.425, 3.04, 15.047], [6.831, 0.6, 14.154], [7.12, 2.431, 9.992], [7.843, 4.937, 9.259], [9.776, 2.42, 5.746], [7.724, 8.222, 10.443], [1.693, 8.336, 9.576], [1.421, 3.504, 6.912], [3.222, 7.095, 7.948], [9.016, 3.557, 11.275], [3.409, 7.758, 6.47], [8.639, 8.682, 8.077], [5.639, 5.176, 12.7], [4.869, 7.239, 5.961], [1.962, 10.474, 11.101], [10.0, 7.893, 5.847], [8.78, 8.806, 6.429], [0.497, 1.898, 12.233], [7.026, 10.352, 9.284], [9.416, 8.404, 15.082], [10.142, 2.426, 10.952], [6.525, 4.623, 11.468], [0.745, 3.11, 9.953], [5.224, 0.85, 7.301], [3.758, 9.966, 8.986], [8.889, 6.396, 13.444], [3.222, 1.793, 12.435], [0.204, 5.249, 5.492], [0.657, 6.54, 7.73], [2.81, 9.343, 10.237], [5.748, 2.313, 6.78], [9.247, 1.035, 10.494], [2.716, 4.111, 11.461], [6.882, 2.121, 19.709], [7.936, 2.446, 23.503], [7.155, 9.554, 19.859], [5.667, 5.924, 17.893], [3.034, 4.311, 19.675], [0.472, 6.011, 18.219], [4.835, 6.54, 12.472], [6.983, 1.056, 16.742], [2.686, 5.951, 23.496], [8.248, 7.762, 19.49], [10.378, 2.449, 23.446], [1.66, 2.393, 19.863], [7.938, 5.945, 23.498], [2.68, 9.45, 23.5], [10.332, 7.702, 21.489], [9.083, 7.698, 23.076], [1.343, 2.472, 16.213], [6.496, 9.446, 21.975], [4.823, 0.237, 18.451], [9.084, 0.695, 23.078], [6.899, 5.943, 19.77], [7.609, 4.193, 21.686], [10.176, 8.837, 12.69], [1.983, 6.074, 15.974], [3.83, 0.697, 23.076], [5.082, 0.696, 21.491], [7.611, 0.694, 21.69], [0.491, 2.431, 18.121], [5.082, 7.695, 21.489], [3.83, 7.699, 23.073], [3.832, 4.198, 23.077], [8.661, 0.602, 19.74], [9.628, 9.34, 19.682], [6.883, 7.742, 17.881], [1.246, 5.951, 21.97], [5.445, 9.284, 17.139], [4.11, 2.624, 19.192], [6.496, 5.945, 21.974], [7.61, 7.697, 21.688], [5.082, 4.196, 21.493], [10.333, 0.697, 21.49], [4.264, 5.668, 19.146], [10.379, 5.95, 23.443], [2.763, 4.132, 16.066], [2.04, 0.687, 17.901], [1.804, 7.678, 17.916], [2.36, 7.701, 21.681], [2.361, 0.7, 21.684], [9.714, 7.756, 17.831], [6.495, 2.443, 21.976], [5.726, 2.164, 18.051], [1.244, 9.451, 21.97], [6.704, 4.045, 17.92], [3.1, 0.757, 19.557], [10.374, 9.451, 23.445], [1.247, 2.449, 21.972], [2.685, 2.45, 23.501], [9.916, 0.669, 18.003], [4.409, 7.551, 17.111], [9.901, 4.19, 17.842], [1.987, 4.233, 17.941], [5.121, 9.446, 23.443], [9.083, 4.194, 23.073], [5.127, 2.446, 23.449], [5.129, 5.95, 23.449], [7.931, 9.446, 23.508], [2.361, 4.199, 21.686], [9.355, 5.963, 19.514], [8.312, 4.23, 19.289], [10.333, 4.195, 21.487], [0.65, 9.406, 18.229], [3.874, 9.692, 16.027], [8.858, 9.415, 11.388], [8.4, 4.931, 14.639], [7.734, 8.828, 13.104], [3.592, 8.52, 11.399], [8.266, 7.764, 16.431], [0.066, 9.926, 14.682], [4.631, 4.982, 16.324], [3.121, 7.785, 14.122], [6.51, 5.223, 14.038], [1.487, 5.73, 19.89], [0.38, 2.37, 14.501], [1.306, 9.285, 16.105], [9.37, 2.52, 19.62], [2.671, 7.897, 16.107], [5.543, 3.658, 15.157], [2.758, 0.874, 16.02], [1.811, 9.667, 19.873], [2.275, 3.635, 14.094]]}, "structure_after_r2SCAN": {"cell_angstrom": [10.5, 10.5, 29.0], "elements": "Si Si O O O O Si Si O Si Si Si O O Si O O O O O Si Si Si O Si Si O O Si Si O Si O O O O O Si Si O O O O O O O O O O O Si O Si O O O Si O O O Si O O O O O O O O Si Si O O O O O Hf Hf Hf O O O Hf O O O O O Hf O Hf O Hf O O O O Hf O O Hf O Hf Hf Hf O O Hf Hf O Hf O O O O O Hf O O O O O Hf Hf Hf O Hf O Hf O O O O O O Hf O O O O O Hf O Hf O Mg Ta O O Mg Mg O O O O Mg O O Ta Mg Mg O O", "tags": "1110111010001000001010101001111100010000111001100100101001011110011001011121111112121222212121211222122211121122221211122121211222111122222211211111111111111111111", "positions_angstrom": [[1.992, 0.854, 12.343], [7.996, 1.139, 9.412], [1.783, 5.66, 9.767], [2.651, 1.291, 7.488], [1.799, 0.403, 13.868], [6.971, 8.672, 15.428], [4.32, 7.914, 12.77], [8.625, 1.405, 6.378], [5.453, 9.004, 13.184], [2.862, 2.906, 7.418], [1.826, 6.92, 8.771], [10.411, 3.842, 6.329], [8.564, 5.594, 16.075], [6.499, 3.457, 7.652], [7.624, 4.631, 7.696], [4.256, 3.054, 6.497], [7.015, 5.874, 6.872], [8.949, 10.359, 5.956], [4.552, 2.234, 16.106], [7.37, 8.236, 5.83], [8.029, 1.224, 15.165], [3.783, 0.12, 7.525], [2.112, 4.108, 10.009], [3.461, 9.398, 6.494], [6.841, 9.306, 13.938], [7.291, 8.768, 9.036], [8.755, 1.414, 8.022], [4.813, 3.825, 13.124], [9.407, 7.775, 13.438], [7.688, 3.887, 10.484], [9.593, 0.863, 14.922], [3.318, 3.307, 12.722], [2.096, 7.242, 5.625], [6.136, 8.044, 8.146], [7.091, 1.838, 5.892], [10.201, 3.821, 14.366], [9.135, 4.276, 7.241], [0.604, 6.722, 6.112], [6.324, 7.329, 6.683], [3.176, 3.6, 8.877], [7.709, 2.83, 14.882], [7.116, 0.404, 14.038], [7.179, 2.409, 9.982], [7.843, 4.937, 9.259], [9.776, 2.42, 5.746], [7.744, 8.191, 10.417], [1.709, 8.319, 9.58], [1.421, 3.504, 6.912], [3.222, 7.095, 7.948], [9.095, 3.504, 11.257], [3.409, 7.758, 6.47], [8.639, 8.682, 8.077], [5.792, 5.1, 12.704], [4.869, 7.239, 5.961], [2.016, 10.406, 11.042], [10.0, 7.893, 5.847], [8.78, 8.806, 6.429], [0.602, 1.812, 12.198], [7.026, 10.352, 9.284], [9.749, 8.17, 14.944], [10.222, 2.366, 10.949], [6.62, 4.566, 11.44], [0.81, 3.082, 9.96], [5.224, 0.85, 7.301], [3.758, 9.966, 8.986], [9.14, 6.191, 13.28], [3.337, 1.759, 12.231], [0.204, 5.249, 5.492], [0.657, 6.54, 7.73], [2.872, 9.284, 10.223], [5.748, 2.313, 6.78], [9.323, 0.993, 10.461], [2.791, 4.145, 11.46], [7.227, 1.916, 19.6], [8.291, 2.19, 23.388], [7.486, 9.308, 19.724], [5.991, 5.688, 17.789], [3.368, 4.069, 19.569], [0.777, 5.75, 18.142], [5.007, 6.459, 12.422], [7.307, 0.857, 16.625], [3.041, 5.695, 23.382], [8.581, 7.511, 19.377], [10.732, 2.193, 23.331], [2.002, 2.151, 19.763], [8.293, 5.689, 23.384], [3.034, 9.194, 23.386], [10.686, 7.446, 21.375], [9.437, 7.442, 22.961], [1.656, 2.233, 16.146], [6.85, 9.19, 21.861], [5.163, 0.01, 18.35], [9.438, 0.439, 22.963], [7.24, 5.691, 19.647], [7.964, 3.937, 21.572], [10.428, 8.606, 12.503], [2.398, 5.859, 15.81], [4.184, 0.442, 22.961], [5.436, 0.44, 21.377], [7.966, 0.438, 21.575], [0.82, 2.182, 18.043], [5.437, 7.44, 21.374], [4.184, 7.443, 22.958], [4.187, 3.942, 22.963], [9.005, 0.349, 19.636], [9.968, 9.091, 19.593], [7.21, 7.496, 17.761], [1.601, 5.695, 21.855], [5.778, 9.04, 17.064], [4.43, 2.388, 19.062], [6.851, 5.689, 21.86], [7.965, 7.442, 21.573], [5.436, 3.941, 21.378], [10.688, 0.442, 21.376], [4.6, 5.42, 19.047], [10.733, 5.694, 23.328], [3.079, 3.912, 15.984], [2.374, 0.452, 17.818], [2.1, 7.424, 17.787], [2.714, 7.446, 21.567], [2.716, 0.445, 21.57], [10.025, 7.513, 17.73], [6.85, 2.188, 21.861], [6.054, 1.938, 17.948], [1.598, 9.195, 21.856], [7.028, 3.804, 17.79], [3.443, 0.513, 19.456], [10.729, 9.195, 23.331], [1.601, 2.194, 21.858], [3.039, 2.194, 23.387], [10.249, 0.415, 17.9], [4.726, 7.32, 17.016], [10.207, 3.938, 17.737], [2.296, 4.016, 17.84], [5.475, 9.19, 23.329], [9.438, 3.939, 22.959], [5.481, 2.19, 23.335], [5.483, 5.694, 23.334], [8.286, 9.191, 23.394], [2.715, 3.944, 21.572], [9.688, 5.705, 19.424], [8.631, 3.965, 19.174], [10.687, 3.94, 21.373], [0.983, 9.168, 18.138], [4.207, 9.468, 15.96], [9.051, 9.242, 11.307], [8.67, 4.734, 14.496], [8.01, 8.628, 13.028], [3.727, 8.463, 11.331], [8.603, 7.537, 16.311], [0.369, 9.727, 14.613], [4.949, 4.757, 16.243], [3.313, 7.721, 14.013], [6.723, 5.074, 13.998], [1.831, 5.492, 19.783], [0.64, 2.185, 14.482], [1.626, 9.105, 16.02], [9.716, 2.266, 19.518], [2.998, 7.697, 16.017], [5.839, 3.45, 15.067], [3.086, 0.652, 15.946], [2.171, 9.4, 19.759], [2.457, 3.44, 14.047]]}, "run_times": ["melt and quench of 2 cells with the learned potential PET-MAD, 64 runs (163 atoms): 2,509 to 5,820 s each on 4 vCPUs (AMD EPYC, Intel Xeon).", "r²SCAN relaxation, 128 runs (163 atoms): 96 to 949 s each on 16 vCPUs (AMD EPYC, Intel Xeon).", "HSE06 single point, 4 runs (163 atoms): 372 to 1,101 s each on 16 vCPUs (AMD EPYC, Intel Xeon)."]}